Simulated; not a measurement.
{"formula": "Cs3TbEr2S6", "space_group": "C2/m", "property": "refractive index and optical absorption", "method": {"name": "r²SCAN+rVV10 by independent particles, moved to HSE06's gap, without excitons, local fields, phonons or spin–orbit coupling", "program": "our DFT code", "known_error": "We have no test with 4f electrons held in the core, and in our tests on 54 other crystals with direct gaps over 1.2 eV, it missed the refractive index measured below the gap by 3% on average."}, "notes": ["The 4f electrons of Tb and Er are held in the core, so every transition from or to them is missing, and the real crystal can absorb light below these onsets.", "The onsets share the error of HSE06's gap. In our tests on six semiconductors with 4f electrons in the core, HSE06's gap was narrower than the measured one, mostly an edge of absorption, by 0.35 eV on average and by up to 0.6.", "Coordinates of k are in the reciprocal axes of the conventional cell.", "The remaining notes are on the crystal's structure and ground state.", "Tb and Er are calculated as trivalent, with their 4f electrons held in the core, so those moments and levels are left out. Their PAW files are pslibrary's, regenerated with an added f projector that was set by agreement with VASP.", "The gap in r²SCAN+rVV10 is usually too narrow, but the 4f levels that are left out, above all Pr's and Tb's, can really lie inside a wide gap, and make the real one narrower still."], "structure": {"cell": {"a": 6.987, "b": 12.103, "c": 8.347, "beta": 106.2}, "sites": [["Cs", "2a", 0, 0, 0], ["Cs", "4g", 0, 0.334, 0], ["Tb", "2d", 0, 0.5, 0.5], ["Er", "4h", 0, 0.1667, 0.5], ["S", "4i", 0.2237, 0, 0.6819], ["S", "8j", 0.2291, 0.3315, 0.6822]], "relaxed_in": "r²SCAN+rVV10", "starting_structure": "a calculated one from the Alexandria database"}, "values": {"refractive_index_at_long_wavelengths": 2.18, "electronic_permittivity": 4.75, "refractive_index_at_589_nm": 2.28, "refractive_index_at_589_nm_by_polarisation": {"perpendicular to the ab plane": 2.23, "along a": 2.3, "along b": 2.3}, "birefringence_at_long_wavelengths": 0.053, "birefringence_at_589_nm": 0.066, "abbe_number": 16, "onset_of_direct_absorption_at_1_per_μm_eV": 3.61, "onset_above_band_gap_eV": 0.62, "onset_of_direct_absorption_at_10_per_μm_eV": 3.77, "direct_absorption_at_589_nm_per_μm": 0, "efficiency_of_an_ideal_solar_cell_0.5_μm_thick_by_direct_absorption_percent": 0.7}, "ground_state": {"method": "r²SCAN+rVV10", "program": "our DFT code", "energy_above_hull_meV_per_atom": 3, "magnetic_order_without_4f_moments": "none"}, "notes_on_the_results": {"notes": ["Every transition is moved up by 0.62 eV, which makes the least direct gap 3.36 eV, as in HSE06. The band gap in HSE06 is 2.99 eV, and without phonons nothing is absorbed between the two.", "The transition across r²SCAN+rVV10's least direct gap, at a point near k = (0.5, 0.39, −0.5), is forbidden or nearly so: its Kane energy 2|p|²/m is under 0.01 eV. The first transition at that point whose mean Kane energy is 1 eV or more lies 0.29 eV higher.", "The polarisations' onsets lie close together: their spread, from where one reaches 1 per μm to where all do, is 0.04 eV.", "Up to 10 eV, the mean ε₂, smoothed by 0.1 eV, has peaks of 4.9 at 4.7 eV and 8.1 at 7.9 eV.", "Sunlight (AM1.5G) offers 1.9 mA/cm² above the band gap of 2.99 eV, of which a film 500 nm thick on a mirror, with no reflection at its front, absorbs 0.3 by direct transitions. With only the radiative loss of a perfect absorber with that gap, a film's efficiency would be 0.7%. With so indirect a gap a real film also absorbs with a phonon's help, as silicon does, and could be far more efficient."]}, "run_times": {"this_property": ["Our DFT code, HSE06 single point with band energies (12 atoms, 30 k-points, bands at 5 k-points): 5.4 min on 16 vCPUs (Intel Xeon).", "Our DFT code, r²SCAN+rVV10 single point with independent-particle optics (12 atoms, 48 k-points, 124 bands, k·p interpolation between the k-points): 1.8 min on 4 vCPUs (Intel Xeon).", "Our DFT code, r²SCAN+rVV10 single point with independent-particle optics (12 atoms, 48 k-points, 1 k-point for the optics, 41 empty bands): 45 s on 4 vCPUs (Intel Xeon).", "Together these used 96 vCPU-minutes."]}}